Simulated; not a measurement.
{"formula": "GaAlSb2", "space_group": "I-42d", "property": "Seebeck coefficient against doping and temperature", "of": {"carriers": "electrons"}, "method": {"name": "Boltzmann equation at a constant relaxation time, on r²SCAN's bands with spin–orbit coupling and without rVV10", "program": "The DFT code and BoltzTraP2 26.3.1", "known_error": "In our tests on 18 doped crystals with gaps under 1 eV in r²SCAN, it missed 76 measured coefficients by 24 μV/K in the median, and nine in ten by under 100."}, "notes": ["BoltzTraP2 interpolated the bands from 408 k-points that symmetry leaves distinct, and misses further points near the edges by about 3 meV.", "Each mass is that of one parabolic band with as many electrons and the same conductivity or Seebeck coefficient. Those are of the electrons alone, and count the undoped crystal's own among them.", "The values without an axis are for grains of all orientations side by side.", "While one sign of carrier conducts, the coefficient depends on how the relaxation time changes with energy, and not on its length. The second set of values has scattering in proportion to the density of states, which in doped crystals missed measurements by more, nearly always falling short, and sometimes had the wrong sign.", "Doping only moves the Fermi level in the static crystal's bands, which is crude at 10²¹ per cm³. Phonon drag and polarons are left out, and whether the crystal can be so doped or so heated isn't calculated.", "The remaining notes are on the crystal's structure and ground state.", "Without spin–orbit coupling, a narrow gap in r²SCAN+rVV10 of a compound of Sb, Te, Hg or Tl can be too wide as well as too narrow.", "With spin–orbit coupling a gap in r²SCAN+rVV10 is usually too narrow, so it needn't be nearer the real one than the gap without."], "caution": "Some of these results are doubtful; see the notes after them.", "structure": {"cell": {"a": 6.141, "c": 12.228}, "sites": [["Ga", "4a", 0, 0, 0], ["Al", "4b", 0, 0, 0.5], ["Sb", "8d", 0.2476, 0.25, 0.125]], "relaxed_in": "r²SCAN+rVV10", "starting_structure": "a calculated one from the Alexandria database"}, "values": {"net_doping_per_cm3": [1e+18, 1e+19, 1e+20, 1e+21], "seebeck_coefficient_microvolt_per_K": {"300 K": [-455, -263, -119, -45], "600 K": [-585, -389, -212, -87], "900 K": [-613, -464, -276, -120]}, "seebeck_coefficient_with_scattering_by_density_of_states_microvolt_per_K": {"300 K": [-383, -193, -32, -20], "600 K": [-482, -286, -109, -36], "900 K": [-461, -355, -171, -54]}, "seebeck_coefficient_by_axis_microvolt_per_K": {"a": {"300 K": [-454, -262, -119, -46], "600 K": [-585, -389, -213, -88], "900 K": [-616, -465, -277, -122]}, "c": {"300 K": [-458, -266, -120, -44], "600 K": [-584, -389, -211, -84], "900 K": [-606, -461, -272, -117]}}, "conductivity_over_relaxation_time_1e18_per_ohm_m_s": {"300 K": [0.15, 1.5, 13, 91], "600 K": [0.13, 1.2, 12, 88], "900 K": [0.12, 1.1, 10, 83]}, "conductivity_over_relaxation_time_by_axis_1e18_per_ohm_m_s": {"a": {"300 K": [0.15, 1.5, 14, 96], "600 K": [0.13, 1.3, 12, 93], "900 K": [0.12, 1.1, 11, 88]}, "c": {"300 K": [0.13, 1.3, 12, 81], "600 K": [0.11, 1.1, 11, 79], "900 K": [0.11, 0.97, 9.3, 74]}}, "undoped_seebeck_coefficient_microvolt_per_K": {"600 K": -268, "900 K": -187}, "undoped_seebeck_coefficient_with_scattering_by_density_of_states_microvolt_per_K": {"600 K": 74, "900 K": 116}, "undoped_seebeck_coefficient_by_axis_microvolt_per_K": {"a": {"600 K": -287, "900 K": -204}, "c": {"600 K": -226, "900 K": -150}}, "undoped_conductivity_over_relaxation_time_1e18_per_ohm_m_s": {"600 K": 0.001, "900 K": 0.04}, "undoped_conductivity_over_relaxation_time_by_axis_1e18_per_ohm_m_s": {"a": {"600 K": 0.0011, "900 K": 0.041}, "c": {"600 K": 0.00099, "900 K": 0.038}}, "undoped_carriers_of_each_sign_per_cm3": {"600 K": 5100000000000000.0, "900 K": 2.2e+17}, "fermi_level_above_the_conduction_band_bottom_eV": {"300 K": [-0.07, 0.0, 0.1, 0.28], "600 K": [-0.2, -0.08, 0.05, 0.27], "900 K": [-0.37, -0.2, -0.01, 0.25]}, "conductivity_mass_in_electron_masses": {"300 K": [0.19, 0.19, 0.21, 0.31], "600 K": [0.22, 0.23, 0.24, 0.32], "900 K": [0.26, 0.27, 0.28, 0.34]}, "seebeck_mass_in_electron_masses": {"300 K": [0.74, 0.76, 0.96, 1.5], "600 K": [1.0, 1.0, 1.2, 1.5], "900 K": [1.2, 1.2, 1.3, 1.5]}, "highest_power_factor_over_relaxation_time_1e10_W_per_m_K2_s": {"300 K": 23, "600 K": 70, "900 K": 120}, "doping_at_that_power_factor_per_cm3": {"300 K": 3e+20, "600 K": 5e+20, "900 K": 7e+20}, "seebeck_coefficient_at_that_power_factor_microvolt_per_K": {"300 K": -82, "600 K": -117, "900 K": -138}, "with_a_coefficient_of_at_least_100_microvolt_per_K": {"highest_power_factor_over_relaxation_time_1e10_W_per_m_K2_s": {"300 K": 22}, "doping_at_that_power_factor_per_cm3": {"300 K": 2e+20}, "seebeck_coefficient_at_that_power_factor_microvolt_per_K": {"300 K": -101}}, "gap_of_these_bands_eV": 0.91}, "ground_state": {"method": "r²SCAN+rVV10", "program": "dft", "energy_above_hull_meV_per_atom": 3, "magnetic_order": "none"}, "notes_on_the_results": {"notes": ["The undoped crystal's own electrons and holes change the coefficient by 10 μV/K or more up to 10¹⁸ per cm³ at 900 K, and the second set's often at heavier doping and lower temperature too. Those values hang on the gap, and on giving electrons and holes the same relaxation time. r²SCAN usually makes a gap too narrow. HSE06 gives these bands a gap of 1.23 eV.", "The bands have a gap of 0.91 eV, against a gap of 1.12 eV without spin–orbit coupling.", "Within 0.3 eV of their bottom, the conduction bands have minima at the zone-boundary point k = (0.5, 0.5, 0) (2 valleys, shared by 2 bands), at the zone-boundary point k = (0, 0, 1) (one valley, shared by 2 bands, 0.11 eV higher), at a point near k = (0, 0, 0.39) (2 valleys, 0.12 eV higher), at Γ (one valley, 0.17 eV higher) and further off at other points. Here k is in the reciprocal axes of the conventional cell. Valleys with a barrier of under 15 meV between them count as one.", "The undoped values hang on the gap, and the coefficient above all on the assumption that electrons and holes have the same relaxation time. At 600 and 900 K the two sets disagree even in its sign, so the bands alone don't settle it. At 600 K they hold only for a perfect crystal, since a real one's defects can outnumber so few carriers. At 300 K the gap is too wide for the sums to give them.", "The highest power factor is sought among the dopings of 10¹⁷ to 10²¹ per cm³ that give the coefficient the carriers' own sign, and leave the Fermi level within 0.5 eV of the gap. At 300 K its coefficient is under 100 μV/K in size, so the carriers' own conduction of heat would leave a poor thermoelectric."]}, "run_times": {"this_property": ["r²SCAN single point, 2 runs (8 atoms): 7 s (36 k-points) and 7 s (200 k-points) on 4 vCPUs (AMD EPYC).", "r²SCAN single point with band energies, 2 runs (8 atoms, 36 k-points): 8 s (bands at 31 k-points) and 10 s (bands at 49 k-points) on 4 vCPUs (AMD EPYC).", "r²SCAN+SOC single point with band energies, 4 runs (8 atoms, 36 k-points): from 12 s (bands at 27 k-points) to 36 s (bands at 110 k-points) on 16 vCPUs (AMD EPYC), summing to 1.9 min.", "BoltzTraP2, band interpolation and Boltzmann transport (8 atoms, 18 bands, 408 irreducible k-points): 12 s on 4 vCPUs (AMD EPYC).", "BoltzTraP2, band interpolation and search for valleys (8 atoms, 18 bands, 408 irreducible k-points): 14 s on 4 vCPUs (AMD EPYC).", "Together these used 34 vCPU-minutes."]}}